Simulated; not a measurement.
{"formula": "Ho10Mn13C18", "space_group": "I-43m", "property": "magnetic ground state among collinear orders", "method": {"name": "r²SCAN", "program": "our DFT code", "known_error": "On metals of V to Ni other than oxides and halides in our tests, it told rightly whether a magnet has a net moment or is an antiferromagnet in 82 of 96, made strong magnets' net moments 14% too large on average, and gave moments to 13 of 22 that have no magnetic order. Its competing phases and elements may have used any of our builds. Put on one zero, their energies agreed within 0.13 meV per atom in nine of ten, but about one magnetic run in fifty ended in another state."}, "notes": ["The moments are spins alone, and a site's is that within a sphere whose radius is about 0.4 of its atom's shortest bond.", "A label such as Mn1 counts that element's sites, in the structure's order.", "Moments that are too large can reverse the polarisation's sign, as they do in iron.", "Ho is calculated as trivalent, with its 4f electrons held in the core, so their moment and levels are left out. Its PAW file is pslibrary's, regenerated with an added f projector that was set by agreement with VASP.", "In our tests r²SCAN made most magnetic metals' net moments too large, a few by over half. A weak moment can be several times too large, and even a large one may not be real."], "caution": "Some of these results are doubtful; see the notes after them.", "structure": {"cell": {"a": 10.107}, "sites": [["Ho", "8c", 0.2053, 0.2053, 0.2053], ["Ho", "12d", 0.25, 0.5, 0], ["Mn", "2a", 0, 0, 0], ["Mn", "24g", 0.0783, 0.0783, 0.7377], ["C", "12e", 0.4315, 0, 0], ["C", "24g", 0.2418, 0.2418, 0.4616]], "relaxed_in": "r²SCAN", "starting_structure": "a calculated one from the Materials Project"}, "values": {"magnetic_order_without_4f_moments": "ferrimagnetic", "kind_of_order_is_decided_in_this_method": false, "net_moment_without_4f_moments_μB_per_formula_unit": 5.09, "magnetisation_without_4f_moments_T": 0.11, "site_moments_without_4f_moments_μB": {"Mn1": 4.15, "Mn2": {"from": -1.55, "to": 1.73}, "C2": [0.11, -0.11, 0.01]}, "spin_polarisation_at_fermi_level_percent_without_4f_moments": -14, "list_of_orders": [{"order": "spins opposed in all of the Mn2–Mn2 pairs at 2.24 Å, 2/3 at 2.63 Å, half of the Mn1–Mn2 pairs at 2.88 Å and 2/3 of the Mn2–Mn2 pairs at 4.98 Å", "energy_meV_per_magnetic_atom": -148}, {"order": "the ground state's order (spins opposed in all of the Mn2–Mn2 pairs at 2.24 Å, half at 2.63 Å, half of the Mn1–Mn2 pairs at 2.88 Å and half of the Mn2–Mn2 pairs at 4.98 Å)", "energy_meV_per_magnetic_atom": -147}, {"order": "spins opposed in all of the Mn2–Mn2 pairs at 2.24 Å, 2/3 at 2.63 Å, half of the Mn1–Mn2 pairs at 2.88 Å and 1/3 of the Mn2–Mn2 pairs at 4.98 Å", "energy_meV_per_magnetic_atom": -142}, {"order": "parallel spins", "energy_meV_per_magnetic_atom": 0}]}, "ground_state": {"method": "r²SCAN", "program": "our DFT code", "energy_above_hull_meV_per_atom": 0}, "notes_on_the_results": {"notes": ["By their coarse meshes of k-points, the list's energies can be several meV off.", "The polarisation is averaged over about 0.1 eV, and is negative since it favours the minority spin.", "The magnetic order is undecided, since the lowest states are too close to rank with confidence. One of them has opposed spins and no net moment, and the values are for another. Spins are opposed in all of the Mn2–Mn2 pairs at 2.24 Å and in half at 2.63 Å.", "This is the lowest state found from 51 collinear starts. The list's distances and energies, per Mn, are from rougher runs with fewer k-points, on one structure close to the final one. With the two compared states relaxed and with the full k-points, this state lies 88 meV per Mn below the state whose large Mn spins are parallel. The order that is lowest in the list ends 3.4 meV per Mn above this one. The list leaves out further states, from −135 up.", "By our own fit to the orders' energies, the couplings compete. So a non-collinear order, which this search leaves out, may be lower.", "In its magnetic order, a distortion shifts atoms by up to 0.05 Å, which is averaged out in the structure that is given."]}}